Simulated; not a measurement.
{"formula": "Sc11Ir4Ga9", "space_group": "Cmmm", "property": "Bader charges", "method": {"name": "r²SCAN, with Bader's analysis of the density", "program": "our DFT code", "known_error": "In our tests on over 100 crystals, our DFT code's and VASP's mean charges of an element differed by 0.01 e in the median, and by about 0.3 e at most, in perchlorates, where our DFT code's match a calculation with all the electrons."}, "notes": ["Sites are numbered by element in the order of the structure's list, and are given only where an element's atoms differ by 0.05 e or more.", "A Bader charge is not an oxidation state: in a salt it's usually smaller, and in an alloy it also counts how the atoms share the space.", "Our own script averages the atoms' charges, and gives any maximum of the density on a bond between two like atoms of a non-metal or metalloid to those atoms.", "Electrons between the atoms, as in an electride, count as an atom's unless the density has a maximum there.", "The values leave out spin–orbit coupling."], "values": {"mean_charges_e": {"Sc": 1.48, "Ir": -1.9, "Ga": -0.96}, "charges_of_unlike_sites_e": {"Sc1": 1.41, "Sc2": 1.58, "Sc3": 1.36, "Sc4": 1.59, "Sc5": 1.45, "Ga1": -0.47, "Ga2": -1.04, "Ga3": -1.01}, "mean_basin_volumes_Å3": {"Sc": 11.5, "Ir": 24.8, "Ga": 23.7}}, "structure": {"cell": {"a": 13.391, "b": 20.136, "c": 3.258}, "sites": [["Sc", "2a", 0, 0, 0], ["Sc", "4g", 0.3044, 0, 0], ["Sc", "4i", 0, 0.1627, 0], ["Sc", "4i", 0, 0.3725, 0], ["Sc", "8p", 0.2346, 0.1739, 0], ["Ir", "8q", 0.1585, 0.3964, 0.5], ["Ga", "2c", 0.5, 0, 0.5], ["Ga", "8q", 0.1024, 0.2654, 0.5], ["Ga", "8q", 0.1434, 0.0708, 0.5]], "relaxed_in": "r²SCAN", "starting_structure": "a calculated one from the Alexandria database"}, "ground_state": {"method": "r²SCAN", "program": "our DFT code", "energy_above_hull_meV_per_atom": 37, "magnetic_order": "none"}, "run_times": {"this_property": ["Our DFT code, r²SCAN single point with Bader charges (24 atoms, 216 k-points): 18 s on 16 vCPUs (AMD EPYC)."]}}